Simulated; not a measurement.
{"formula": "La3MnInS7", "space_group": "P6_3", "property": "refractive index and optical absorption", "method": {"name": "r²SCAN by independent particles, moved to HSE06's gap, without excitons, local fields, phonons or spin–orbit coupling", "program": "dft", "known_error": "We have no test on magnets, and in our tests on 54 other crystals with direct gaps over 1.2 eV, it missed the refractive index measured below the gap by 3% on average."}, "notes": ["In a magnet one shift for all transitions is crude, and those within an ion's own shell, which colour many such crystals, are missing. r²SCAN misplaces the f levels of La, so the transitions from or to them are unreliable.", "Spin–orbit coupling, which is left out, may change the gap and this spectrum.", "The onsets share the error of HSE06's gap. In our tests on eight chalcogenides of divalent manganese, HSE06 missed the measured gap by 0.3 eV on average, and was about 1 eV too narrow in the one oxide.", "The remaining notes are on the crystal's structure and ground state.", "r²SCAN can choose the wrong magnetic order, or give one to a crystal that really has none."], "caution": "The crystal's structure or ground state is in some doubt; see the notes after the results.", "structure": {"cell": {"a": 10.237, "c": 6.33}, "sites": [["La", "6c", 0.1473, 0.375, 0], ["Mn", "2a", 0, 0, 0.3006], ["In", "2b", "1/3", "2/3", 0.4268], ["S", "2b", "1/3", "2/3", 0.8064], ["S", "6c", 0.0846, 0.5711, 0.2591], ["S", "6c", 0.095, 0.2321, 0.5672]], "relaxed_in": "r²SCAN", "starting_structure": "a guess, made by putting other elements into another crystal's structure, and relaxing or resizing it with learned potentials"}, "values": {"refractive_index_at_long_wavelengths": 2.46, "electronic_permittivity": 6.06, "refractive_index_at_589_nm": 2.6, "refractive_index_at_589_nm_by_polarisation": {"across c": 2.59, "along c": 2.62}, "birefringence_at_long_wavelengths": 0.013, "birefringence_at_589_nm": 0.029, "abbe_number": 14, "onset_of_direct_absorption_at_1_per_μm_eV": 3.15, "onset_above_band_gap_eV": 0.07, "onset_of_direct_absorption_at_10_per_μm_eV": 3.63, "direct_absorption_at_589_nm_per_μm": 0, "efficiency_of_an_ideal_solar_cell_0.5_μm_thick_by_direct_absorption_percent": 3.0}, "ground_state": {"method": "r²SCAN", "program": "dft", "energy_above_hull_meV_per_atom": 0, "magnetic_order": "antiferromagnetic"}, "notes_on_the_results": {"notes": ["Every transition is moved up by 1.03 eV, which makes the least direct gap 3.15 eV, as in HSE06. The band gap in HSE06 is 3.08 eV, and without phonons nothing is absorbed between the two.", "The transition across r²SCAN's least direct gap, at A, is weak: its Kane energy 2|p|²/m is 0.16 eV, as a mean over polarisations (0.01 across c and 0.45 along c). Several states lie at each end, and the Kane energy is summed over those at one end. The first transition at that point whose mean Kane energy is 1 eV or more lies 0.53 eV higher.", "The polarisations' onsets lie close together: their spread, from where one reaches 1 per μm to where all do, is 0.03 eV.", "Up to 10 eV, the mean ε₂, smoothed, has peaks of 8.8 at 5.6 eV and 9.1 at 7.4 eV.", "Sunlight (AM1.5G) offers 1.4 mA/cm² above the band gap of 3.08 eV, of which a film 500 nm thick on a mirror, with no reflection at its front, absorbs 1.2 by direct transitions. With only the radiative loss of a perfect absorber with that gap, a film's efficiency would be 3.0%.", "The remaining notes are on the crystal's structure and ground state.", "Without a U, the gap in r²SCAN of a compound with moments on an open d shell can be several times too narrow."]}, "run_times": {"this_property": ["HSE06 single point (24 atoms, 16 k-points, spin-polarised): 65 s on 16 vCPUs (AMD EPYC).", "r²SCAN single point with independent-particle optics, 2 runs (24 atoms, 96 k-points, spin-polarised): 1.7 min (1 k-point for the optics, 123 empty bands) and 59 min (188 empty bands) on 16 vCPUs (AMD EPYC).", "Together these used 16 vCPU-hours."]}}